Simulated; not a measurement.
{"formula": "Sr4Al6WO16", "space_group": "I-43m", "property": "Seebeck coefficient against doping and temperature", "of": {"carriers": "holes"}, "method": {"name": "Boltzmann equation at a constant relaxation time, on r²SCAN's bands with spin–orbit coupling", "program": "The DFT code and BoltzTraP2 26.3.1"}, "notes": ["BoltzTraP2 interpolated the bands from 20 k-points that symmetry leaves distinct, and misses further points near the edges by about 2 meV.", "Each mass is that of one parabolic band with as many holes and the same conductivity or Seebeck coefficient.", "While one sign of carrier conducts, the coefficient depends on how the relaxation time changes with energy, and not on its length. The second set of values has scattering in proportion to the density of states, which in doped crystals missed measurements by more, nearly always falling short, and sometimes had the wrong sign.", "The highest power factor is sought among the dopings of 10¹⁷ to 10²¹ per cm³ that give the coefficient the carriers' own sign, and leave the Fermi level within 0.5 eV of the gap.", "Doping only moves the Fermi level in the static crystal's bands, which is crude at 10²¹ per cm³. Phonon drag and polarons are left out, and whether the crystal can be so doped or so heated isn't calculated.", "The remaining notes are on the crystal's structure and ground state.", "In a wide-gap oxide of Ti, V, Nb, Ta, Mo or W, the gap in r²SCAN is typically 0 to 15% below the measured edge of absorption, by our tests."], "caution": "Some of these results are doubtful; see the notes after them.", "structure": {"cell": {"a": 9.533}, "sites": [["Sr", "8c", 0.2469, 0.2469, 0.2469], ["Al", "12d", 0.25, 0.5, 0], ["W", "2a", 0, 0, 0], ["O", "8c", 0.3927, 0.3927, 0.3927], ["O", "24g", 0.1583, 0.1583, 0.4965]], "relaxed_in": "r²SCAN", "starting_structure": "a calculated one from the Materials Project"}, "values": {"net_doping_per_cm3": [1e+18, 1e+19, 1e+20, 1e+21], "seebeck_coefficient_microvolt_per_K": {"300 K": [581, 384, 196, 60], "600 K": [672, 474, 279, 102], "900 K": [724, 525, 328, 144]}, "seebeck_coefficient_with_scattering_by_density_of_states_microvolt_per_K": {"300 K": [522, 326, 143, 22], "600 K": [612, 414, 220, 48], "900 K": [664, 466, 269, 84]}, "conductivity_over_relaxation_time_1e18_per_ohm_m_s": {"300 K": [0.013, 0.13, 1.3, 10], "600 K": [0.011, 0.11, 1.0, 8.2], "900 K": [0.0082, 0.082, 0.8, 6.5]}, "fermi_level_below_the_valence_band_top_eV": {"300 K": [-0.11, -0.05, 0.02, 0.15], "600 K": [-0.28, -0.16, -0.04, 0.13], "900 K": [-0.48, -0.3, -0.12, 0.09]}, "conductivity_mass_in_electron_masses": {"300 K": [2.2, 2.2, 2.2, 2.8], "600 K": [2.6, 2.7, 2.7, 3.5], "900 K": [3.4, 3.4, 3.5, 4.3]}, "seebeck_mass_in_electron_masses": {"300 K": [2.0, 2.0, 2.0, 2.0], "600 K": [2.0, 2.0, 2.0, 1.9], "900 K": [2.0, 2.0, 2.0, 1.9]}, "highest_power_factor_over_relaxation_time_1e10_W_per_m_K2_s": {"300 K": 5.3, "600 K": 11, "900 K": 14}, "doping_at_that_power_factor_per_cm3": {"300 K": 2e+20, "600 K": 4e+20, "900 K": 6e+20}, "seebeck_coefficient_at_that_power_factor_microvolt_per_K": {"300 K": 137, "600 K": 169, "900 K": 178}, "gap_of_these_bands_eV": 4.16}, "ground_state": {"method": "r²SCAN", "program": "dft", "energy_above_hull_meV_per_atom": 22, "magnetic_order": "none"}, "notes_on_the_results": {"notes": ["The bands have a gap of 4.16 eV, against a gap of 4.16 eV without spin–orbit coupling.", "Within 0.3 eV of their top, the valence bands have maxima at Γ (one valley) and at H (one valley, 0.29 eV lower). Valleys with a barrier of under 15 meV between them count as one."], "on_the_method": {"known_error": "In our only tests with gaps over 1 eV in r²SCAN, on three oxides and TiCoSb, whose gaps reach 2.2 eV, it fell short of all 14 measured coefficients, typically by a third."}}, "run_times": {"this_property": ["r²SCAN+SOC single point with band energies, 3 runs (27 atoms, 3×3×3 k-mesh): from 18 s (bands at 2 k-points) to 64 s (bands at 28 k-points) on 16 vCPUs (AMD EPYC), summing to 1.9 min.", "BoltzTraP2, band interpolation and Boltzmann transport (27 atoms, 34 bands, 20 irreducible k-points): 11 s on 4 vCPUs (AMD EPYC).", "BoltzTraP2, band interpolation and search for valleys (27 atoms, 34 bands, 20 irreducible k-points): 3 s on 4 vCPUs (AMD EPYC).", "Together these used 31 vCPU-minutes."]}}